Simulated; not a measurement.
{"formula": "Ti6Ga2Al", "space_group": "P-62m", "property": "orbital make-up of the electronic states", "method": {"name": "r²SCAN, with Löwdin's projections of the states", "program": "our DFT code", "known_error": "In our tests on 61 crystals, our DFT code and VASP agreed within 0.05 eV on a centre and 1 point on a share nine times in ten, but another choice of orbitals often changes a share by 10 to 60% of itself, and typically moves a centre by 0.1 eV, or by 0.3 for an early metal's d and 0.7 for a metal's p."}, "notes": ["Our DFT code projects the states on free atoms' orbitals, made orthogonal by Löwdin's method, and our own script averages over energy, so counts and shares are approximate.", "A shell's centre is the mean energy of the middle 80% of its filled states, over all its element's atoms, and its marks are the means around their 10% and 90% points. Its count includes its share of the bonds, so a formally empty shell has one too.", "Energies are from the Fermi level, and states are counted down to −17 eV. A shell may have gaps between its marks, so its centre is a mean and needn't be a level. Weight in a distant band can pull a mark far out, and the centre too.", "Densities of states are of both spins, and are converged to about 5%, except beside narrow peaks and in dips. Those at the Fermi level are averaged over about 0.1 eV, so beside a steep edge they take in its tail.", "The rest of the states lies in shells that aren't named, such as most elements' outer s, or in no orbital, as between the atoms. Most metals' empty p shells aren't projected on, so their neighbours' counts and shares take in part of that weight."], "caution": "The crystal's structure or ground state is in some doubt; see the notes after the results.", "values": {"filled_shells": {"Ti 3d": {"electrons_per_atom": 2.9, "centre_eV": -1.22, "lower_mark_eV": -3.5, "upper_mark_eV": -0.3}, "Ga 4s": {"electrons_per_atom": 1.2, "centre_eV": -6.62, "lower_mark_eV": -8.1, "upper_mark_eV": -3.7}, "Ga 4p": {"electrons_per_atom": 2.6, "centre_eV": -2.32, "lower_mark_eV": -4.9, "upper_mark_eV": -0.9}, "Al 3p": {"electrons_per_atom": 2.6, "centre_eV": -2.16, "lower_mark_eV": -4.6, "upper_mark_eV": -0.7}}, "states_at_the_fermi_level_per_eV_per_atom": 0.76, "mean_states_per_eV_per_atom_in_ranges_from_the_fermi_level": {"−1.5 to 0 eV": 1.1, "−0.3 to 0 eV": 0.69, "0 to 0.3 eV": 0.8, "0 to 1.5 eV": 0.98}, "shares_at_the_fermi_level_percent": {"Ti 3d": 88, "Ga 4p": 5, "Al 3p": 2, "the rest": 4}, "states_at_the_fermi_level_per_eV_per_atom_of_its_element": {"Ti 3d": 1.01, "Ga 4s": 0.007, "Ga 4p": 0.17, "Al 3p": 0.14}}, "structure": {"cell": {"a": 7.357, "c": 3.218}, "sites": [["Ti", "3f", 0.2835, 0, 0], ["Ti", "3g", 0.614, 0, 0.5], ["Ga", "2c", "1/3", "2/3", 0], ["Al", "1b", 0, 0, 0.5]], "relaxed_in": "r²SCAN", "starting_structure": "a calculated one from the Alexandria database"}, "ground_state": {"method": "r²SCAN", "program": "our DFT code", "energy_above_hull_meV_per_atom": 85, "magnetic_order": "antiferromagnetic"}, "notes_on_the_results": {"notes": ["Within 1.5 eV of the Fermi level the density of states, per eV and atom and averaged over about 0.1 eV, is highest (1.84) at −0.70 eV. It stays above half of that from −0.88 to −0.28 eV. Within 1.5 eV of the Fermi level it is lowest (0.57) at the upper end of that range.", "The remaining notes are on the crystal's structure and ground state.", "Only some starts reach its moments, and DFT often gives such a metal moments that the real one lacks, so this one's may not be real."]}, "run_times": {"this_property": ["Our DFT code, r²SCAN single point with density of states (18 atoms, 6×6×6 k-mesh, 1,210-point k-mesh for the density of states, spin-polarised): 75 s on 16 vCPUs (AMD EPYC)."]}}